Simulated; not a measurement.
{"material": "amorphous SiO₂/largely crystalline HfO₂ with an oxide layer of 75% Ta and 25% V", "family": "dipole layers between amorphous silica and largely crystalline hafnia", "design": {"dopant": "Ta", "codopant": "V", "share": 25}, "added_cations_1e14_per_cm2": {"Ta": 5.44, "V": 1.81}, "method": "Learned potentials made this structure. NEP89 quenched the two films, and PET-MAD relaxed them, and then, with every mass set to 25 u, melted the middle of the stack at 5000 K, held it at 3200 K for 4.5 ps, cooled it to 1400 K in 9 ps and then to 100 K, and relaxed it. r²SCAN at 500 eV (PAW, Γ point, dipole correction) then relaxed it for up to 12 steps, towards 0.12 eV/Å. Atoms tagged 0 stayed where the potentials put them, and those tagged 2 moved as one body. The undoped stacks' and crystalline oxides' values were calculated beforehand in the DFT code, with the same PAW files. A threshold shift is the vacuum step of a blank, which is the same stack with a layer of HfO₂, less this stack's.", "check_against_measurements": "This method missed its check: for six elements, differences between mean shifts were 0.32 V off, where 0.25 was allowed and predicting no change gives 0.44. That supports a large change's direction, and not its size. The other quantities are unchecked. No measured shift was compared for V.", "limits": "There is no silicon channel, gate metal or fixed charge, and the layer was put at the interface by hand. The potentials have no explicit long-range electrostatics. PET-MAD's energies favour large dipoles more than r²SCAN's do, so it probably exaggerates differences between layers. The slab's free faces can set its gap. The melt's height is fixed by an assumed volume for each oxide, which the added thickness mostly repeats.", "note": "This is one small glass. Its step scatters from glass to glass by 0.6 to 1.2 V, depending on the layer, so only the mean of many is a prediction. A state's shares are as the DFT code divides it among the atoms, and another division would give other shares.", "zero_of_the_shifts": "The blank only adds HfO₂ to HfO₂, which should shift nothing, yet its vacuum step lies 0.26 ± 0.05 V from that of the stack with no layer, for an unknown cause. So the zero of these shifts is unsure by about that much, and those from the blank were mostly more negative than the measured ones. This layer's mean shift is negative from the blank and positive from the stack with no layer, so the calculation doesn't show which way it moves a threshold.", "threshold_shift_of_all_cells_V": {"mean": -0.199, "standard_error": 0.051, "cells": 126, "mean_from_the_stack_with_no_layer": 0.058}, "r2SCAN": {"vacuum_step_hafnia_less_silica_eV": -1.734, "slab_gap_eV": 1.883, "highest_filled_state_shares": {"O": 0.94, "Si": 0.06, "Hf": 0.0, "Ta": 0.0, "V": 0.0}, "lowest_empty_state_shares": {"O": 0.26, "Si": 0.0, "Hf": 0.04, "Ta": 0.02, "V": 0.68}, "threshold_shift_V": -0.265, "largest_force_left_eV_per_angstrom": 0.082, "dopants": {"Ta": {"effective_coordination_number": 4.77, "oxygen_bond_angstrom": 1.919, "share_of_its_oxygens_on_Si": 0.11, "share_of_its_oxygens_on_Hf": 0.81}, "V": {"effective_coordination_number": 3.52, "oxygen_bond_angstrom": 1.7, "share_of_its_oxygens_on_Si": 0.12, "share_of_its_oxygens_on_Hf": 0.5}}, "Si_O_Si_bridges": 44, "oxygens_on_one_Si": 7, "O_O_bonds": 0}, "HSE06_on_that_structure": {"vacuum_step_hafnia_less_silica_eV": -1.837, "slab_gap_eV": 3.129}, "structure_from_the_learned_potentials": {"cell_angstrom": [10.5, 10.5, 30.0], "elements": "O O O O Si O O Si O O O Si O O Si O O Si O O O O O O O O O O Si O Si O Si O O Si O Si O O O O Si O Si O O Si O O Si Si Si O O Si O O O O O Si Si O Si Si O Si Si Si O O O O O O O O O O O Hf Hf O Hf Hf O O O O O O O O O O O O O Hf O Hf O Hf O O O Hf O O O O Hf O O O O O Hf O Hf O Hf Hf Hf Hf Hf Hf Hf Hf O O O Hf Hf O O Hf O O O Hf O Hf O Ta O Ta O O O O O O O V O O O O Ta O Ta O O V Ta O O O O Ta", "tags": "1011110101001111001100110100100110001000100101010101011100000001010010011121111122212121112221212222221212111222111122121121111121221222222211121111111111111111111111111111", "positions_angstrom": [[1.214, 2.097, 9.74], [8.316, 8.392, 5.538], [2.809, 6.085, 11.725], [2.026, 0.783, 12.13], [1.722, 2.346, 12.526], [9.41, 5.135, 13.051], [6.318, 6.711, 5.359], [2.804, 4.681, 10.892], [1.421, 1.264, 5.613], [5.098, 2.517, 9.296], [6.534, 1.057, 6.038], [5.37, 5.598, 6.051], [5.787, 0.265, 10.728], [3.914, 4.939, 9.722], [8.91, 9.107, 11.582], [0.834, 5.152, 15.412], [9.181, 1.003, 5.679], [1.27, 0.757, 8.91], [7.715, 9.925, 12.302], [0.255, 2.808, 11.944], [0.269, 9.429, 5.814], [5.67, 9.144, 5.846], [9.111, 7.65, 12.231], [3.519, 7.409, 9.471], [2.613, 5.385, 7.654], [7.12, 6.0, 11.945], [7.86, 4.992, 8.215], [8.038, 2.604, 7.396], [5.961, 6.754, 12.788], [3.978, 0.631, 5.814], [2.709, 4.539, 6.27], [9.202, 5.945, 10.361], [3.446, 7.465, 11.142], [3.137, 3.019, 6.567], [5.168, 0.045, 8.111], [8.206, 8.943, 8.438], [1.391, 9.975, 9.83], [0.126, 0.5, 6.197], [1.202, 4.577, 5.678], [2.591, 0.856, 7.983], [1.291, 4.586, 10.276], [9.595, 8.329, 7.86], [6.825, 8.054, 6.121], [4.954, 7.564, 11.793], [2.78, 1.459, 6.482], [6.648, 7.58, 14.017], [8.992, 4.563, 5.876], [8.737, 6.123, 11.915], [10.44, 6.802, 5.885], [2.875, 3.349, 11.872], [10.389, 5.257, 6.358], [1.451, 9.91, 11.454], [3.793, 6.082, 8.495], [10.372, 9.782, 11.838], [9.429, 3.488, 9.748], [6.3, 0.234, 12.308], [3.939, 5.173, 5.382], [8.042, 10.459, 7.873], [7.034, 8.044, 7.749], [0.086, 0.824, 7.809], [4.993, 6.322, 7.452], [9.786, 8.22, 6.244], [7.77, 4.099, 6.866], [8.386, 8.978, 10.034], [9.235, 4.966, 9.085], [5.321, 1.024, 9.389], [6.305, 4.276, 6.207], [5.329, 0.082, 6.488], [0.364, 3.27, 10.406], [7.97, 1.132, 6.761], [10.423, 5.112, 7.993], [2.495, 8.682, 11.702], [5.104, 1.194, 15.799], [9.117, 8.439, 14.843], [5.717, 7.088, 24.587], [1.584, 4.065, 20.368], [5.045, 1.566, 18.94], [9.71, 3.581, 20.993], [7.887, 7.463, 17.043], [8.194, 5.611, 19.168], [8.48, 1.836, 22.824], [1.76, 8.833, 24.213], [4.346, 0.085, 23.114], [4.404, 9.033, 18.671], [9.594, 3.586, 23.113], [2.982, 5.492, 20.405], [5.758, 5.331, 22.631], [10.266, 0.102, 20.992], [9.63, 7.217, 20.851], [7.211, 9.379, 19.474], [8.159, 7.082, 24.639], [2.907, 0.084, 24.637], [3.231, 5.335, 22.825], [2.426, 1.49, 20.137], [0.466, 7.086, 24.585], [4.424, 10.283, 20.918], [5.717, 3.584, 24.588], [0.509, 8.832, 22.628], [2.908, 3.584, 24.641], [1.759, 5.334, 24.213], [8.159, 0.084, 24.637], [7.012, 8.833, 24.214], [7.851, 1.761, 16.939], [1.76, 1.832, 24.213], [4.523, 6.854, 20.992], [0.508, 5.335, 22.627], [1.994, 9.477, 19.43], [0.563, 8.739, 20.581], [5.936, 4.255, 18.426], [3.23, 1.836, 22.824], [8.482, 8.834, 22.824], [8.479, 5.335, 22.823], [10.413, 5.342, 20.27], [10.332, 10.351, 16.52], [5.723, 6.158, 16.343], [10.137, 8.652, 18.72], [8.158, 3.586, 24.64], [5.758, 1.826, 22.631], [4.318, 7.311, 17.422], [0.507, 1.825, 22.629], [2.348, 2.137, 15.828], [6.951, 3.346, 20.524], [7.01, 1.832, 24.215], [8.279, 7.803, 19.117], [1.24, 9.318, 17.544], [6.935, 1.903, 15.094], [0.558, 2.037, 20.565], [7.335, 5.406, 17.207], [4.345, 3.585, 23.117], [5.615, 8.659, 20.376], [2.908, 7.084, 24.638], [5.758, 8.832, 22.63], [1.56, 6.833, 20.6], [9.596, 0.085, 23.112], [7.011, 5.334, 24.215], [3.23, 8.834, 22.824], [0.467, 3.586, 24.583], [4.346, 7.086, 23.114], [5.718, 0.085, 24.586], [0.467, 0.084, 24.585], [5.916, 6.908, 18.846], [6.379, 5.623, 20.48], [2.075, 7.619, 17.11], [9.596, 7.085, 23.112], [2.52, 0.541, 17.475], [4.48, 10.197, 14.918], [5.08, 5.545, 13.461], [3.556, 0.336, 19.229], [3.314, 5.844, 18.516], [6.349, 3.803, 15.652], [5.108, 9.964, 13.138], [6.506, 1.592, 13.14], [0.378, 5.506, 18.329], [10.174, 1.727, 18.807], [7.163, 7.29, 20.977], [7.624, 8.403, 15.323], [0.246, 2.698, 16.195], [2.737, 0.289, 14.869], [8.762, 4.892, 15.906], [1.392, 2.627, 14.079], [9.857, 4.107, 14.628], [4.5, 3.984, 20.713], [4.766, 4.806, 15.132], [2.396, 3.657, 17.224], [3.403, 5.893, 15.923], [5.606, 3.082, 19.619], [9.658, 1.486, 17.077], [7.064, 10.026, 15.327], [8.776, 2.59, 14.478], [3.739, 3.295, 14.933], [4.504, 8.647, 15.91], [1.764, 5.4, 17.026]]}, "structure_after_r2SCAN": {"cell_angstrom": [10.5, 10.5, 30.0], "elements": "O O O O Si O O Si O O O Si O O Si O O Si O O O O O O O O O O Si O Si O Si O O Si O Si O O O O Si O Si O O Si O O Si Si Si O O Si O O O O O Si Si O Si Si O Si Si Si O O O O O O O O O O O Hf Hf O Hf Hf O O O O O O O O O O O O O Hf O Hf O Hf O O O Hf O O O O Hf O O O O O Hf O Hf O Hf Hf Hf Hf Hf Hf Hf Hf O O O Hf Hf O O Hf O O O Hf O Hf O Ta O Ta O O O O O O O V O O O O Ta O Ta O O V Ta O O O O Ta", "tags": "1011110101001111001100110100100110001000100101010101011100000001010010011121111122212121112221212222221212111222111122121121111121221222222211121111111111111111111111111111", "positions_angstrom": [[1.213, 2.112, 9.716], [8.316, 8.392, 5.538], [2.786, 6.097, 11.7], [2.001, 0.787, 12.084], [1.716, 2.345, 12.473], [9.341, 5.071, 12.975], [6.318, 6.711, 5.359], [2.79, 4.692, 10.869], [1.421, 1.264, 5.613], [5.426, 2.631, 8.971], [6.534, 1.057, 6.038], [5.37, 5.598, 6.051], [5.915, 0.488, 10.655], [3.922, 4.934, 9.719], [8.901, 9.105, 11.577], [0.802, 5.273, 15.176], [9.181, 1.003, 5.679], [1.27, 0.757, 8.91], [7.748, 9.997, 12.271], [0.237, 2.793, 11.912], [0.269, 9.429, 5.814], [5.67, 9.144, 5.846], [9.058, 7.64, 12.228], [3.46, 7.406, 9.433], [2.613, 5.385, 7.654], [7.104, 5.991, 11.799], [7.86, 4.992, 8.215], [8.038, 2.604, 7.396], [5.94, 6.744, 12.624], [3.978, 0.631, 5.814], [2.709, 4.539, 6.27], [9.251, 5.971, 10.334], [3.409, 7.474, 11.092], [3.137, 3.019, 6.567], [5.168, 0.045, 8.111], [8.206, 8.943, 8.438], [1.36, 9.97, 9.82], [0.126, 0.5, 6.197], [1.202, 4.577, 5.678], [2.591, 0.856, 7.983], [1.275, 4.596, 10.268], [9.595, 8.329, 7.86], [6.825, 8.054, 6.121], [4.942, 7.587, 11.666], [2.78, 1.459, 6.482], [6.61, 7.567, 13.857], [8.992, 4.563, 5.876], [8.719, 6.115, 11.861], [10.44, 6.802, 5.885], [2.87, 3.346, 11.827], [10.389, 5.257, 6.358], [1.434, 9.903, 11.439], [3.793, 6.082, 8.495], [10.371, 9.751, 11.842], [9.409, 3.492, 9.751], [6.363, 0.352, 12.236], [3.939, 5.173, 5.382], [8.042, 10.459, 7.873], [7.034, 8.044, 7.749], [0.086, 0.824, 7.809], [4.993, 6.322, 7.452], [9.786, 8.22, 6.244], [7.77, 4.099, 6.866], [8.377, 8.972, 10.033], [9.235, 4.966, 9.085], [5.494, 1.147, 9.258], [6.305, 4.276, 6.207], [5.329, 0.082, 6.488], [0.354, 3.275, 10.381], [7.97, 1.132, 6.761], [10.423, 5.112, 7.993], [2.487, 8.689, 11.681], [5.073, 1.275, 15.751], [9.018, 8.579, 14.693], [5.507, 7.214, 24.316], [1.39, 4.179, 20.116], [4.845, 1.71, 18.699], [9.5, 3.695, 20.707], [7.811, 7.495, 16.832], [8.061, 5.695, 18.961], [8.269, 1.963, 22.554], [1.549, 8.96, 23.942], [4.136, 0.211, 22.843], [4.248, 9.165, 18.44], [9.383, 3.713, 22.843], [2.77, 5.613, 20.186], [5.548, 5.458, 22.36], [10.051, 0.22, 20.72], [9.441, 7.351, 20.582], [7.068, 9.503, 19.281], [7.949, 7.209, 24.368], [2.697, 0.211, 24.367], [3.02, 5.461, 22.555], [2.21, 1.601, 19.88], [0.256, 7.213, 24.314], [4.24, 10.417, 20.676], [5.507, 3.71, 24.318], [0.299, 8.959, 22.357], [2.697, 3.71, 24.37], [1.549, 5.46, 23.942], [7.948, 0.21, 24.367], [6.801, 8.96, 23.944], [7.702, 1.736, 16.895], [1.549, 1.958, 23.943], [4.342, 6.975, 20.728], [0.297, 5.461, 22.356], [1.824, 9.583, 19.177], [0.375, 8.87, 20.311], [5.77, 4.425, 18.232], [3.02, 1.962, 22.554], [8.271, 8.96, 22.553], [8.269, 5.462, 22.552], [10.219, 5.455, 20.006], [10.267, 10.49, 16.179], [5.642, 6.257, 16.192], [9.962, 8.769, 18.446], [7.948, 3.712, 24.37], [5.547, 1.953, 22.36], [4.226, 7.442, 17.225], [0.297, 1.952, 22.358], [2.368, 2.232, 15.747], [6.749, 3.434, 20.31], [6.8, 1.959, 23.944], [8.098, 7.916, 18.904], [1.066, 9.414, 17.291], [6.833, 2.045, 15.105], [0.319, 2.141, 20.256], [7.274, 5.456, 17.006], [4.134, 3.712, 22.847], [5.454, 8.789, 20.144], [2.697, 7.21, 24.368], [5.548, 8.958, 22.36], [1.367, 6.962, 20.362], [9.386, 0.212, 22.841], [6.8, 5.46, 23.945], [3.02, 8.961, 22.553], [0.257, 3.713, 24.312], [4.135, 7.213, 22.844], [5.507, 0.212, 24.316], [0.256, 0.211, 24.314], [5.822, 7.102, 18.641], [6.194, 5.748, 20.26], [1.906, 7.716, 16.876], [9.386, 7.211, 22.841], [2.398, 0.635, 17.239], [4.525, 10.288, 14.757], [5.058, 5.528, 13.272], [3.375, 0.461, 19.01], [3.18, 6.027, 18.316], [6.338, 3.961, 15.547], [5.122, 10.069, 12.96], [6.557, 1.681, 13.13], [0.271, 5.602, 18.078], [10.082, 1.78, 18.447], [6.989, 7.393, 20.78], [7.528, 8.428, 15.163], [0.345, 2.9, 16.135], [2.82, 0.464, 14.657], [8.776, 4.878, 15.804], [1.382, 2.686, 14.011], [9.922, 4.1, 14.564], [4.297, 4.105, 20.478], [4.699, 4.931, 14.984], [2.466, 3.848, 17.058], [3.324, 6.044, 15.687], [5.414, 3.212, 19.388], [9.554, 1.62, 16.679], [6.863, 10.006, 15.202], [8.889, 2.436, 14.709], [3.772, 3.363, 14.805], [4.356, 8.705, 15.673], [1.71, 5.538, 16.834]]}, "run_times": ["melt and quench of 2 cells with the learned potential PET-MAD, 64 runs (172 atoms): 2,149 to 5,078 s each on 4 vCPUs (AMD EPYC, Intel Xeon).", "r²SCAN relaxation, 128 runs (172 atoms): 144 to 738 s each on 16 vCPUs (AMD EPYC, Intel Xeon).", "HSE06 single point, 4 runs (172 atoms): 580 to 1,245 s each on 16 vCPUs (AMD EPYC, Intel Xeon)."]}